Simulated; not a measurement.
{"formula": "NaBN2H6", "space_group": "P2_1/c", "property": "Seebeck coefficient against doping and temperature", "of": {"carriers": "electrons"}, "method": {"name": "Boltzmann equation at a constant relaxation time, on HSE06's bands with spin–orbit coupling, as our own script fitted them to its levels and r²SCAN's", "program": "The DFT code and BoltzTraP2 26.3.1", "known_error": "In our only tests with gaps over 1 eV in r²SCAN, on three oxides and TiCoSb, whose gaps reach 2.2 eV, it fell short of all 14 measured coefficients, typically by a third. Our checks add no k-points between the lines that a note describes, so a value can occasionally be off by several times what they show, above all where many bands cross near an edge, as in a supercell."}, "notes": ["Each mass is that of one parabolic band with as many electrons and the same conductivity or Seebeck coefficient.", "The values without an axis are for grains of all orientations side by side. In so low a symmetry the axes are the conductivity's principal ones, which are found anew at each doping and temperature.", "While one sign of carrier conducts, the coefficient depends on how the relaxation time changes with energy, and not on its length. The second set of values has scattering in proportion to the density of states, which in doped crystals missed measurements by more, nearly always falling short, and sometimes had the wrong sign.", "The highest power factor is sought among the dopings of 10¹⁷ to 10²¹ per cm³ that give the coefficient the carriers' own sign, and leave the Fermi level within 0.5 eV of the gap.", "Doping only moves the Fermi level in the static crystal's bands, which is crude at 10²¹ per cm³. Phonon drag and polarons are left out, and whether the crystal can be so doped or so heated isn't calculated.", "The remaining notes are on the crystal's structure and ground state.", "The gap in r²SCAN is typically 20 to 30% too narrow, by our tests."], "values": {"net_doping_per_cm3": [1e+18, 1e+19, 1e+20, 1e+21], "seebeck_coefficient_microvolt_per_K": {"300 K": [-594, -397, -208, -66], "600 K": [-685, -487, -291, -115], "900 K": [-732, -534, -337, -149]}, "seebeck_coefficient_with_scattering_by_density_of_states_microvolt_per_K": {"300 K": [-540, -343, -157, -42], "600 K": [-635, -437, -244, -91], "900 K": [-692, -494, -299, -126]}, "seebeck_coefficient_by_axis_microvolt_per_K": {"best conducting": {"300 K": [-603, -406, -218, -76], "600 K": [-701, -503, -308, -131], "900 K": [-750, -552, -355, -165]}, "second": {"300 K": [-590, -393, -204, -60], "600 K": [-679, -481, -285, -111], "900 K": [-726, -528, -331, -145]}, "third": {"300 K": [-587, -390, -199, -53], "600 K": [-666, -468, -271, -86], "900 K": [-704, -506, -308, -115]}}, "conductivity_over_relaxation_time_1e18_per_ohm_m_s": {"300 K": [0.02, 0.2, 2.0, 17], "600 K": [0.018, 0.18, 1.8, 16], "900 K": [0.016, 0.16, 1.6, 15]}, "conductivity_over_relaxation_time_by_axis_1e18_per_ohm_m_s": {"best conducting": {"300 K": [0.023, 0.23, 2.3, 23], "600 K": [0.023, 0.23, 2.3, 22], "900 K": [0.022, 0.22, 2.2, 22]}, "second": {"300 K": [0.02, 0.2, 1.9, 16], "600 K": [0.017, 0.17, 1.7, 14], "900 K": [0.015, 0.15, 1.5, 14]}, "third": {"300 K": [0.018, 0.17, 1.7, 12], "600 K": [0.014, 0.14, 1.4, 11], "900 K": [0.012, 0.12, 1.1, 9.0]}}, "fermi_level_above_the_conduction_band_bottom_eV": {"300 K": [-0.11, -0.05, 0.02, 0.15], "600 K": [-0.29, -0.17, -0.04, 0.13], "900 K": [-0.48, -0.3, -0.12, 0.11]}, "conductivity_mass_in_electron_masses": {"300 K": [1.4, 1.4, 1.4, 1.7], "600 K": [1.6, 1.6, 1.6, 1.8], "900 K": [1.7, 1.7, 1.7, 1.9]}, "seebeck_mass_in_electron_masses": {"300 K": [2.2, 2.2, 2.2, 2.2], "600 K": [2.2, 2.2, 2.2, 2.1], "900 K": [2.1, 2.1, 2.1, 2.0]}, "highest_power_factor_over_relaxation_time_1e10_W_per_m_K2_s": {"300 K": 9.7, "600 K": 23, "900 K": 34}, "doping_at_that_power_factor_per_cm3": {"300 K": 3e+20, "600 K": 5e+20, "900 K": 8e+20}, "seebeck_coefficient_at_that_power_factor_microvolt_per_K": {"300 K": -137, "600 K": -158, "900 K": -167}, "gap_of_these_bands_eV": 5.84}, "structure": {"cell": {"a": 5.032, "b": 7.804, "c": 10.152, "beta": 116.59}, "sites": [["Na", "4e", 0.1423, 0.0921, 0.3278], ["B", "4e", 0.1556, 0.737, 0.9589], ["N", "4e", 0.0693, 0.6936, 0.5756], ["N", "4e", 0.3103, 0.6005, 0.692], ["H", "4e", 0.0652, 0.1775, 0.6453], ["H", "4e", 0.0989, 0.1074, 0.9686], ["H", "4e", 0.2671, 0.6498, 0.4117], ["H", "4e", 0.3427, 0.6228, 0.0126], ["H", "4e", 0.4298, 0.6872, 0.7713], ["H", "4e", 0.452, 0.5575, 0.652]], "relaxed_in": "r²SCAN", "starting_structure": "a measured one from the Crystallography Open Database"}, "ground_state": {"method": "r²SCAN", "program": "dft", "energy_above_hull_meV_per_atom": 218, "magnetic_order": "none"}, "notes_on_the_results": {"notes": ["The bands are r²SCAN's, corrected by a fit to HSE06's own levels at 38 k-points. Near the edges the fit misses a point that is left out of it by about 1 meV, on average.", "The bands have a gap of 5.84 eV.", "Within 0.3 eV of their bottom, the conduction bands have minima at a point near k = (0.26, 0, −0.43) (2 valleys). Here k is in the reciprocal axes of the conventional cell. Valleys with a barrier of under 15 meV between them count as one. Where two bands cross, the interpolation can make the crossing look like a valley.", "The sums count the calculated bands' states within 1.2 eV of the band edges, with BoltzTraP2's limit on the Fermi function's argument (fd._FD_XMAX) set to 60. For the second set, our script finds the mean squared velocity at each energy in bins of 0.005 meV, on up to eight randomly shifted k-meshes.", "BoltzTraP2 interpolated the bands from 881 k-points that symmetry leaves distinct, and misses further points near the edges by about 1 meV. The crystal's lattice planes lie up to 9.1 Å apart, so each k-point near a band edge was put on a line of 16 across the zone, at right angles to those planes. As a check, the sums were repeated with lines of half as many, and with a Fourier series that is smoother from one line to the next, each time with other random shifts. That changes the given tables of Seebeck coefficients and conductivities by 3% or less, with a coefficient's size taken as at least 86 μV/K and at most 500."]}, "run_times": {"this_property": ["r²SCAN+SOC single point with band energies, 4 runs (40 atoms, 36 k-points): from 15 s (bands at 8 k-points) to 42 s (bands at 85 k-points) on 16 vCPUs (AMD EPYC), summing to 1.9 min.", "Gaussian-process model of a hybrid's correction to the bands, 3 runs: 1 s each on 4 vCPUs (Intel Xeon), summing to 3 s.", "HSE06+SOC single point with band energies, 2 runs (40 atoms, 18 k-points, light settings): 1.9 min (bands at 12 k-points) and 3.6 min (bands at 18 k-points) on 16 vCPUs (AMD EPYC).", "r²SCAN+SOC single point with band energies, 6 runs (40 atoms, 36 k-points): from 80 s to 2.9 min (both of those: bands at 120 k-points) on 16 vCPUs (Intel Xeon), summing to 12 min.", "BoltzTraP2, band interpolation and Boltzmann transport, 3 runs (40 atoms, 13 bands): from 21 s (445 irreducible k-points) to 33 s (881 irreducible k-points) on 4 vCPUs (AMD EPYC), summing to 87 s.", "BoltzTraP2, band interpolation and search for valleys (40 atoms, 13 bands, 168 irreducible k-points): 4 s on 4 vCPUs (AMD EPYC).", "Together these used 5.3 vCPU-hours."]}}